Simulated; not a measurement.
{"formula": "Hf4FeN2", "space_group": "Cmcm", "property": "altermagnetism and spin splitting", "method": {"name": "r²SCAN", "program": "dft", "known_error": "Its classing of a given order agreed with a second analysis for all 137 antiferromagnets in our tests, so it is as sure as the calculated order and structure."}, "notes": ["The values leave out spin–orbit coupling.", "The remaining notes are on the crystal's structure and ground state.", "r²SCAN can give a metal moments that are too large, or that the real one lacks, and can choose the wrong order."], "caution": "The crystal's structure or ground state is in some doubt; see the notes after the results.", "values": {"is_altermagnet": false, "largest_spin_moment_within_a_sphere_μB": 1.31}, "structure": {"cell": {"a": 3.241, "b": 10.899, "c": 11.458}, "sites": [["Hf", "4a", 0, 0, 0], ["Hf", "4c", 0, 0.4315, 0.25], ["Hf", "8f", 0, 0.2707, 0.6135], ["Fe", "4c", 0, 0.1097, 0.25], ["N", "8f", 0, 0.3665, 0.0574]], "relaxed_in": "r²SCAN", "starting_structure": "a calculated one from the Alexandria database"}, "ground_state": {"method": "r²SCAN", "program": "dft", "energy_above_hull_meV_per_atom": 29, "magnetic_order": "antiferromagnetic", "kind_of_order_is_decided_in_this_method": false}, "notes_on_the_results": {"notes": ["In the calculated order, spins are parallel out to 3.24 Å, and opposed in all of the Fe–Fe pairs at 5.69 Å and in all at 6.21 Å. The real crystal's pattern can be another.", "It isn't an altermagnet, since a translation takes one spin's atoms to the other's, which makes the two spins' bands the same at every k-point. None of the orders that were searched is one.", "The remaining notes are on the crystal's structure and ground state.", "The magnetic order is undecided, since the lowest states are too close to rank with confidence."]}}